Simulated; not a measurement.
{"formula": "Y2Rh3Ge", "space_group": "R-3m", "property": "surface energy and work function", "of": {"face": "(0 0 0 1)", "termination": "half a plane of Ge, with Y at 0.44 Å beneath it as cut"}, "method": {"name": "r²SCAN on a slab", "program": "dft", "known_error": "In our r²SCAN tests, work functions were 0.2 eV too low on average and up to 0.7 (37 faces of 16 crystals), and five elements' mean surface energies within 21% of measurement; compounds' are untested."}, "notes": ["The surface stress is rough: in our test on one face of a metal, it went from 0.8 to 1.9 N/m with the mesh and the thickness.", "The cut leaves half of one plane on each side, and a face that ends in a whole plane can have very different values.", "The cut breaks 22.3 Y–Rh (2.90 Å), 11.2 Rh–Ge (2.54 Å), 11.2 Y–Ge (3.25 Å) and 11.2 Y–Y (3.33 Å) bonds per nm², for the two new faces together.", "The slab is bare and stoichiometric. A learned potential (PET-OMat) chose its cut and starting positions, from which r²SCAN relaxed it. A reconstruction may have been missed, and no other thickness was tried."], "values": {"surface_energy_J_per_m2": 1.74, "work_function_eV": 3.0, "tensile_surface_stress_averaged_over_directions_N_per_m": 3.6, "outer_atoms_move_out_from_slab_middle_A": {"Ge": -0.11}}, "structure": {"cell": {"a": 5.571, "c": 11.824}, "sites": [["Y", "6c", 0, 0, 0.3705], ["Rh", "9d", 0.5, 0, 0.5], ["Ge", "3a", 0, 0, 0]], "relaxed_in": "r²SCAN", "starting_structure": "a calculated one from the Materials Project", "slab": {"atoms": 48, "thickness_A": 15.8, "surface_cell": {"a": 5.57, "b": 9.65, "gamma": 90.0}}}, "ground_state": {"method": "r²SCAN", "program": "dft", "energy_above_hull_meV_per_atom": 0, "magnetic_order": "none"}, "notes_on_the_results": {"notes": ["Another cut of this face gives 1.75 J/m², as the mean of its two sides."]}, "run_times": {"this_property": ["The learned potential PET-OMat, first guess at the structure, which DFT may not use (6 atoms): 12 s on 4 vCPUs (AMD EPYC).", "The learned potential PET-OMat, screening and relaxations of candidate slabs, 3 runs (at most 112 atoms): from 31 s (1 face) to 2.5 min (12 faces) on 16 vCPUs (Intel Xeon), summing to 3.7 min.", "r²SCAN relaxation in a fixed cell, 7 runs (cell with vacuum): from 28 s (24 atoms, 49 k-points, 5 steps) to 4.2 min (48 atoms, 32 k-points, 7 steps) on 16 vCPUs (AMD EPYC), summing to 12 min.", "r²SCAN single point, 10 runs: from 25 s (24 atoms, 100 k-points, cell with vacuum) to 3.1 min (48 atoms, 66 k-points, cell with vacuum) on 16 vCPUs (AMD EPYC), summing to 13 min.", "r²SCAN single point, 3 runs (6 atoms): from 54 s (1,700 k-points) to 1.9 min (1,980 k-points) on 4 vCPUs (AMD EPYC), summing to 3.7 min.", "Together these used 7.9 vCPU-hours.", "These runs were for 7 cuts of its faces together."]}}